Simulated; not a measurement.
{"formula": "Ba2SrHf2O7", "space_group": "I4/mmm", "property": "electric field gradients and quadrupole couplings", "method": {"name": "r²SCAN", "program": "dft", "known_error": "In our tests on 74 crystals, 83 quadrupole couplings of various elements lay typically 10% from the measured ones, and within 25% four times in five, though small ones can be far off."}, "notes": ["The gradients are for atoms at rest. Vzz is the tensor's principal value of largest size. A coupling is the size of eQVzz/h, for the isotope's tabulated quadrupole moment Q (Stone, IAEA, INDC(NDS)-0833, 2021). A site's number counts its element's sites in the structure's order.", "Spin–orbit coupling is left out, which can move the gradients at and beside Hf. In our tests it moved some heavy elements' by next to nothing, and Bi's in Bi₂Se₃ by over half.", "The remaining notes are on the crystal's structure and ground state.", "The gap in r²SCAN is typically 20 to 30% too narrow, by our tests."], "values": {"sites": {"Ba": {"Vzz_1e21_V_per_m2": -6.63, "asymmetry": 0.0, "isotope": "137Ba", "quadrupole_coupling_size_MHz": 37.8, "highest_NQR_line_MHz": 18.9}, "Sr": {"Vzz_1e21_V_per_m2": 0.56, "asymmetry": 0.0, "isotope": "87Sr", "quadrupole_coupling_size_MHz": 4.15, "highest_NQR_line_MHz": 0.692}, "Hf": {"Vzz_1e21_V_per_m2": -3.13, "asymmetry": 0.0, "isotope": "177Hf", "quadrupole_coupling_size_MHz": 255, "highest_NQR_line_MHz": 54.6}, "O1": {"Vzz_1e21_V_per_m2": -1.17, "asymmetry": 0.0, "Vzz_axis": "along c (towards a neighbouring Hf)", "isotope": "17O", "quadrupole_coupling_size_MHz": 0.726, "highest_NQR_line_MHz": 0.218}, "O2": {"Vzz_1e21_V_per_m2": -1.91, "asymmetry": 0.0, "Vzz_axis": "along c (towards a neighbouring Hf)", "isotope": "17O", "quadrupole_coupling_size_MHz": 1.19, "highest_NQR_line_MHz": 0.356}, "O3": {"Vzz_1e21_V_per_m2": -0.86, "asymmetry": 0.62, "Vzz_axis": "at right angles to c (towards a neighbouring Hf)", "isotope": "17O", "quadrupole_coupling_size_MHz": 0.53, "highest_NQR_line_MHz": 0.149}}}, "structure": {"cell": {"a": 4.145, "c": 21.689}, "sites": [["Ba", "4e", 0, 0, 0.1856], ["Sr", "2a", 0, 0, 0], ["Hf", "4e", 0, 0, 0.4048], ["O", "2b", 0, 0, 0.5], ["O", "4e", 0, 0, 0.3082], ["O", "8g", 0, 0.5, 0.093]], "relaxed_in": "r²SCAN", "starting_structure": "a calculated one from the Alexandria database"}, "ground_state": {"method": "r²SCAN", "program": "dft", "energy_above_hull_meV_per_atom": 36, "magnetic_order": "none"}, "notes_on_the_results": {"notes": ["By Löwdin's projections, O1's p orbital along the axis of Vzz holds 1.67 electrons, and the two across it 1.67 each on average; O2's p orbital along the axis of Vzz holds 1.68 electrons, and the two across it 1.66 each on average; O3's p orbital along the axis of Vzz holds 1.66 electrons, and the two across it 1.67 each on average. These counts move charge from anions to cations, so they compare only between sites with like neighbours, and to about 0.03 electron. In our tests an imbalance of under 0.2 electron followed the gradient poorly."]}, "run_times": {"this_property": ["r²SCAN single point with electric field gradients (12 atoms, 243 k-points): 11 s on 4 vCPUs (AMD EPYC).", "r²SCAN single point (12 atoms, 243 k-points): 13 s on 4 vCPUs (AMD EPYC).", "Together these used 96 vCPU-seconds."]}}